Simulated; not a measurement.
{"series": "Core levels after adsorption of compounds of B on bare W(110)", "what_changes": "the ligands", "about": "These values are gathered from the members' own records, and the series may have further members that aren't given here. A pair of members is compared in the methods that have both. The methods disagree on it if two put it in opposite orders, each by more than any stated margin, and it's otherwise too close to tell if one is within that margin. Signs are counted likewise. A percentage is null where the mean size is within the margin. Agreement between methods doesn't show that they're right.", "quantities": [{"quantity": "B 1s binding energy from the Fermi level, in eV", "methods_and_checks": ["Plane-wave PAW DFT in VASP 6.6.1, as the difference of total energies with and without a core hole, corrected on a surface for the hole's periodic images. Each functional takes the same structure, which r²SCAN+rVV10 in our DFT code relaxed, mostly from a learned potential's proposal. Each element's binding energies are tied to one measured line, so the functionals' agreement on their size shows little, and it's their changes between members that test them. The runs have a frozen core, and on our test molecules r²SCAN's 2p shifts of Al, Si, P and S were on average 6 to 7% larger than all-electron PySCF's, by up to 0.6 eV, and some metals' were off by as large a share or more. A small shift whose initial- and final-state parts nearly cancel can be off by a larger one. A member with unlike atoms of an element gives the sort that its note names. Unless the quantity names an element, that atom can be of another element from one member to the next, as the one that binds comes first. Outside metals each face has its own zero, its vacuum level, so a change of binding energy between faces includes that of their potentials, and spectra wouldn't show it as it stands. Members can differ in their site and coverage, and their own records have the known errors."], "members": [{"member": "BF3", "note": "1s of B in BF3, bonded to 3 F, and to 3 W of the surface; its sort is unchecked against measurements", "r²SCAN": 192.78, "RPBE": 193.01, "PBEsol": 192.92}, {"member": "BCl3", "note": "1s of B in BCl3, bonded to 3 Cl, and to 3 W of the surface; its sort is unchecked against measurements", "r²SCAN": 191.78, "RPBE": 192.05, "PBEsol": 192.0}], "agreement": {"margin": 0.1, "all methods": {"on_each_member's_sign": {"agree": 2, "disagree": 0}, "on_each_pair's_order": {"agree": 1, "disagree": 0}}, "RPBE against r²SCAN": {"on_each_member's_sign": {"agree": 2, "disagree": 0}, "on_each_pair's_order": {"agree": 1, "disagree": 0}, "mean_difference": 0.25, "mean_absolute_difference_as_percent_of_the_mean_size": 0.1, "mean_absolute_difference_in_changes_between_members_as_percent_of_their_mean_size": 4.0}, "PBEsol against r²SCAN": {"on_each_member's_sign": {"agree": 2, "disagree": 0}, "on_each_pair's_order": {"agree": 1, "disagree": 0}, "mean_difference": 0.18, "mean_absolute_difference_as_percent_of_the_mean_size": 0.1, "mean_absolute_difference_in_changes_between_members_as_percent_of_their_mean_size": 8.0}}}, {"quantity": "shift of the named atom's line from the free molecule's, in eV", "methods_and_checks": ["Plane-wave PAW DFT in VASP 6.6.1, as the difference of total energies with and without a core hole, corrected on a surface for the hole's periodic images. Each functional takes the same structure, which r²SCAN+rVV10 in our DFT code relaxed, mostly from a learned potential's proposal. Each element's binding energies are tied to one measured line, so the functionals' agreement on their size shows little, and it's their changes between members that test them. The runs have a frozen core, and on our test molecules r²SCAN's 2p shifts of Al, Si, P and S were on average 6 to 7% larger than all-electron PySCF's, by up to 0.6 eV, and some metals' were off by as large a share or more. A small shift whose initial- and final-state parts nearly cancel can be off by a larger one. A member with unlike atoms of an element gives the sort that its note names. Unless the quantity names an element, that atom can be of another element from one member to the next, as the one that binds comes first. Outside metals each face has its own zero, its vacuum level, so a change of binding energy between faces includes that of their potentials, and spectra wouldn't show it as it stands. Members can differ in their site and coverage, and their own records have the known errors."], "members": [{"member": "BF3", "note": "1s of B in BF3, bonded to 3 F, and to 3 W of the surface; counted from free BF3's B bonded to 3 F; its sort is unchecked against measurements", "r²SCAN": -5.21, "RPBE": -5.08, "PBEsol": -4.91}, {"member": "BCl3", "note": "1s of B in BCl3, bonded to 3 Cl, and to 3 W of the surface; counted from free BCl3's B bonded to 3 Cl; its sort is unchecked against measurements", "r²SCAN": -3.28, "RPBE": -3.25, "PBEsol": -3.06}], "agreement": {"margin": 0.1, "all methods": {"on_each_member's_sign": {"agree": 2, "disagree": 0}, "on_each_pair's_order": {"agree": 1, "disagree": 0}}, "RPBE against r²SCAN": {"on_each_member's_sign": {"agree": 2, "disagree": 0}, "on_each_pair's_order": {"agree": 1, "disagree": 0}, "mean_difference": 0.08, "mean_absolute_difference_as_percent_of_the_mean_size": 1.9, "mean_absolute_difference_in_changes_between_members_as_percent_of_their_mean_size": 5.2}, "PBEsol against r²SCAN": {"on_each_member's_sign": {"agree": 2, "disagree": 0}, "on_each_pair's_order": {"agree": 1, "disagree": 0}, "mean_difference": 0.26, "mean_absolute_difference_as_percent_of_the_mean_size": 6.1, "mean_absolute_difference_in_changes_between_members_as_percent_of_their_mean_size": 4.1}}}, {"quantity": "shift from the substrate's own line, of a surface atom that the species has changed, in eV", "methods_and_checks": ["Plane-wave PAW DFT in VASP 6.6.1, as the difference of total energies with and without a core hole, corrected on a surface for the hole's periodic images. Each functional takes the same structure, which r²SCAN+rVV10 in our DFT code relaxed, mostly from a learned potential's proposal. Each element's binding energies are tied to one measured line, so the functionals' agreement on their size shows little, and it's their changes between members that test them. The runs have a frozen core, and on our test molecules r²SCAN's 2p shifts of Al, Si, P and S were on average 6 to 7% larger than all-electron PySCF's, by up to 0.6 eV, and some metals' were off by as large a share or more. A small shift whose initial- and final-state parts nearly cancel can be off by a larger one. A member with unlike atoms of an element gives the sort that its note names. Unless the quantity names an element, that atom can be of another element from one member to the next, as the one that binds comes first. Outside metals each face has its own zero, its vacuum level, so a change of binding energy between faces includes that of their potentials, and spectra wouldn't show it as it stands. Members can differ in their site and coverage, and their own records have the known errors."], "members": [{"member": "BF3", "note": "4f7/2 of surface W bonded to 10 W, and to F and B of the species; its sort is unchecked against measurements", "r²SCAN": 0.0, "RPBE": 0.0, "PBEsol": 0.01}, {"member": "BCl3", "note": "4f7/2 of surface W bonded to 10 W, and to Cl and B of the species; its sort is unchecked against measurements", "r²SCAN": -0.02, "RPBE": -0.02, "PBEsol": -0.01}], "agreement": {"margin": 0.1, "all methods": {"on_each_member's_sign": {"agree": 0, "disagree": 0, "too_close_to_tell": 2}, "on_each_pair's_order": {"agree": 0, "disagree": 0, "too_close_to_tell": 1}}, "RPBE against r²SCAN": {"on_each_member's_sign": {"agree": 0, "disagree": 0, "too_close_to_tell": 2}, "on_each_pair's_order": {"agree": 0, "disagree": 0, "too_close_to_tell": 1}, "mean_difference": 0.0, "mean_absolute_difference_as_percent_of_the_mean_size": null, "mean_absolute_difference_in_changes_between_members_as_percent_of_their_mean_size": null}, "PBEsol against r²SCAN": {"on_each_member's_sign": {"agree": 0, "disagree": 0, "too_close_to_tell": 2}, "on_each_pair's_order": {"agree": 0, "disagree": 0, "too_close_to_tell": 1}, "mean_difference": 0.01, "mean_absolute_difference_as_percent_of_the_mean_size": null, "mean_absolute_difference_in_changes_between_members_as_percent_of_their_mean_size": null}}}]}